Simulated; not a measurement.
{"formula": "Sc5ZrIr4", "space_group": "P4/mmm", "property": "electric field gradients and quadrupole couplings", "method": {"name": "r²SCAN", "program": "dft", "known_error": "These runs use's own PAW data, which differ from the ground state's."}, "notes": ["The gradients are for atoms at rest. Vzz is the tensor's principal value of largest size. A coupling is the size of eQVzz/h, for the isotope's tabulated quadrupole moment Q (Stone, IAEA, INDC(NDS)-0833, 2021). A site's number counts its element's sites in the structure's order.", "Spin–orbit coupling is left out, which can move the gradients at and beside Ir. In our tests it moved some heavy elements' by next to nothing, and Bi's in Bi₂Se₃ by over half."], "caution": "Some of these results are doubtful; see the notes after them.", "structure": {"cell": {"a": 3.197, "c": 17.599}, "sites": [["Sc", "1a", 0, 0, 0], ["Sc", "2g", 0, 0, 0.1846], ["Sc", "2g", 0, 0, 0.3683], ["Zr", "1d", 0.5, 0.5, 0.5], ["Ir", "2h", 0.5, 0.5, 0.0924], ["Ir", "2h", 0.5, 0.5, 0.2776]], "relaxed_in": "r²SCAN", "starting_structure": "a calculated one from the Alexandria database"}, "values": {"sites": {"Sc1": {"Vzz_1e21_V_per_m2": -0.41, "asymmetry": 0.0, "isotope": "45Sc", "quadrupole_coupling_size_MHz": 2.16, "highest_NQR_line_MHz": 0.463}, "Sc2": {"Vzz_1e21_V_per_m2": -0.34, "asymmetry": 0.0, "isotope": "45Sc", "quadrupole_coupling_size_MHz": 1.8, "highest_NQR_line_MHz": 0.386}, "Sc3": {"Vzz_1e21_V_per_m2": -0.8, "asymmetry": 0.0, "isotope": "45Sc", "quadrupole_coupling_size_MHz": 4.24, "highest_NQR_line_MHz": 0.908}, "Zr": {"Vzz_1e21_V_per_m2": 5.42, "asymmetry": 0.0, "isotope": "91Zr", "quadrupole_coupling_size_MHz": 23.1, "highest_NQR_line_MHz": 6.92}, "Ir1": {"Vzz_1e21_V_per_m2": 3.03, "asymmetry": 0.0, "Vzz_axis": "along c", "isotope": "191Ir", "quadrupole_coupling_size_MHz": 59.8, "highest_NQR_line_MHz": 29.9}, "Ir2": {"Vzz_1e21_V_per_m2": 3.03, "asymmetry": 0.0, "Vzz_axis": "along c", "isotope": "191Ir", "quadrupole_coupling_size_MHz": 59.9, "highest_NQR_line_MHz": 29.9}}}, "ground_state": {"method": "r²SCAN", "program": "dft", "energy_above_hull_meV_per_atom": 68, "magnetic_order": "none"}, "notes_on_the_results": {"notes": ["By Löwdin's projections in the DFT code, Ir1's d orbitals hold 8.12 electrons, and dxy + dx²−y² − (dxz + dyz)/2 − dz² is −0.02, with z along the axis of Vzz; Ir2's d orbitals hold 8.12 electrons, and dxy + dx²−y² − (dxz + dyz)/2 − dz² is −0.02, with z along the axis of Vzz. These counts move charge from anions to cations, so they compare only between sites with like neighbours, and to about 0.03 electron. A positive imbalance makes Vzz more positive, but uneven p orbitals, which aren't counted, often outweigh it.", "The gradient at Ir1 and Ir2 is less sure than the known error says.", "At Sc1, Sc2, Sc3 and Zr, a coarser mesh of k-points may change the gradient by up to a quarter, or by 0.04 × 10²¹ V/m² where it is small."]}, "run_times": {"this_property": ["r²SCAN single point with electric field gradients (10 atoms, 2,166 k-points): 7.3 min on 4 vCPUs (Intel Xeon).", "r²SCAN single point with electric field gradients on a coarser k-mesh as a check (10 atoms, 1,024 k-points): 52 s on 4 vCPUs (Intel Xeon).", "r²SCAN single point (10 atoms, 512 k-points): 26 s on 4 vCPUs (AMD EPYC).", "Together these used 35 vCPU-minutes."]}}